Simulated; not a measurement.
{"formula": "SrAl(PO4)2", "space_group": "P-3m1", "property": "plasma frequency and Fermi velocity", "method": {"name": "r²SCAN", "program": "The DFT code and BoltzTraP2 26.3.1", "known_error": "In our tests on 28 metals, its plasma frequencies missed the measured ones by 13% in the median and were mostly too high, most of all in the magnets Fe and FeSn, at 1.7 and 2.6 times the measured."}, "notes": ["BoltzTraP2 interpolated the bands from 182 irreducible k-points. The sums over the Fermi surface are at 300 K, without spin–orbit coupling. The plasma frequency is Drude's, unscreened. All electrons are taken to have one mean free path λ, which isn't calculated. Correlations that make electrons heavier are left out.", "These are the figures of the magnetic order that is given, and can change much with that order.", "The remaining notes are on the crystal's structure and ground state.", "r²SCAN can give a metal moments that are too large, or that the real one lacks, and can choose the wrong order."], "caution": "The crystal's structure or ground state is in some doubt; see the notes after the results.", "values": {"plasma_frequency_eV": 1.32, "rms_fermi_velocity_1e5_m_per_s": 1.69, "resistivity_times_mean_free_path_1e-16_ohm_m2": 50.1, "lowest_plasma_frequency_eV": 1.26, "highest_plasma_frequency_eV": 1.43, "resistivity_times_mean_free_path_along_best_axis_1e-16_ohm_m2": 41.6, "resistivity_times_mean_free_path_along_worst_axis_1e-16_ohm_m2": 55.9, "spin_polarisation_of_current_percent": -97}, "structure": {"cell": {"a": 5.052, "c": 6.795}, "sites": [["Sr", "1a", 0, 0, 0], ["Al", "1b", 0, 0, 0.5], ["P", "2d", "1/3", "2/3", 0.2614], ["O", "2d", "1/3", "2/3", 0.0359], ["O", "6i", 0.1677, 0.8323, 0.3314]], "relaxed_in": "r²SCAN", "starting_structure": "a calculated one from the Alexandria database"}, "ground_state": {"method": "r²SCAN", "program": "dft", "energy_above_hull_meV_per_atom": 95, "magnetic_order": "ferromagnetic", "kind_of_order_is_decided_in_this_method": false}, "notes_on_the_results": {"notes": ["The plasma frequency is 1.26 eV in the ab plane and 1.43 along c, with a root mean square of 1.32.", "The resistivity times λ is 55.9 × 10⁻¹⁶ Ω m² in the ab plane and 41.6 along c, with a harmonic mean of 50.1.", "The mean plasma frequency is 0.15 eV for the majority spin and 1.31 eV for the minority spin, which add in squares. In these sums the two spins have 0.02 and 0.28 states per eV and atom, with root-mean-square velocities of 0.84 and 1.73 × 10⁵ m/s. With one relaxation time, the current's spin polarisation is 97%, in favour of the minority spin.", "The remaining notes are on the crystal's structure and ground state.", "The magnetic order is undecided, since a rougher run with opposed spins, which are slight within the atomic spheres, ended near or below parallel spins and wasn't followed up.", "The ground state's Fermi level lies about 0.3 eV below a gap of about 6.4 eV, with 1 hole between them for every 12 atoms. The crystal's carriers and moments are those of holes in its anions' p bands. A functional without exact exchange spreads such holes too far, and so can a hybrid on the same symmetric structure. A real crystal would probably trap them, on single anions or in bonds between two, and not be a magnetic metal."]}, "run_times": {"this_property": ["r²SCAN single point with band energies, 3 runs (12 atoms, 800 k-points, spin-polarised): from 12 s (bands at 62 k-points) to 21 s (bands at 320 k-points) on 16 vCPUs (AMD EPYC), summing to 48 s.", "BoltzTraP2, band interpolation and Boltzmann transport, 2 runs (12 atoms, 10 bands): 3 s (182 irreducible k-points) and 4 s (62 irreducible k-points) on 4 vCPUs (AMD EPYC).", "Together these used 13 vCPU-minutes."]}}